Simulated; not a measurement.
{"formula": "SrCrF6", "space_group": "C2/m", "property": "Bader charges", "method": {"name": "r²SCAN+U (U = 1 eV on Cr), with Bader's analysis of the density", "program": "our DFT code", "known_error": "In our tests on over 100 crystals, our DFT code's and VASP's mean charges of an element differed by 0.01 e in the median, and by about 0.3 e at most, in perchlorates, where our DFT code's match a calculation with all the electrons."}, "notes": ["A Bader charge is not an oxidation state: in a salt it's usually smaller, and in an alloy it also counts how the atoms share the space.", "Our own script averages the atoms' charges, and gives any maximum of the density on a bond between two like atoms of a non-metal or metalloid to those atoms.", "The remaining notes are on the crystal's structure and ground state.", "In our tests on five chlorides and bromides, the gap in r²SCAN with a U was up to 1.5 eV too narrow. We have tested no fluoride, whose gap may be several eV too narrow.", "r²SCAN+U can choose the wrong magnetic order, or give one to a crystal that really has none.", "With a U, an order of the d orbitals can distort a crystal far more than it really does."], "caution": "The crystal's structure or ground state is in some doubt; see the notes after the results.", "values": {"mean_charges_e": {"Sr": 1.79, "Cr": 2.33, "F": -0.69}, "mean_basin_volumes_Å3": {"Sr": 16.4, "Cr": 6.3, "F": 12.9}}, "structure": {"cell": {"a": 6.209, "b": 7.191, "c": 4.6, "beta": 103.1}, "sites": [["Sr", "2a", 0, 0, 0], ["Cr", "2d", 0, 0.5, 0.5], ["F", "4i", 0.219, 0, 0.5764], ["F", "8j", 0.1013, 0.3251, 0.7798]], "relaxed_in": "r²SCAN+U (U = 1 eV on Cr)", "starting_structure": "a measured one from the Crystallography Open Database"}, "ground_state": {"method": "r²SCAN+U", "program": "our DFT code", "energy_above_hull_meV_per_atom": 0, "magnetic_order": "ferromagnetic", "kind_of_order_is_decided_in_this_method": false}, "notes_on_the_results": {"notes": ["The remaining notes are on the crystal's structure and ground state.", "The crystal's relaxation began in space group R-3m with 8 atoms in the primitive cell, and didn't keep that symmetry.", "The magnetic order is undecided, since the lowest states are too close to rank with confidence.", "The gap depends on the order: in r²SCAN+U and on the same k-points, another state, with opposed spins and no net moment, has a gap that is 0.14 eV wider."]}, "run_times": {"this_property": ["Our DFT code, r²SCAN+U single point with Bader charges (8 atoms, 384 k-points, spin-polarised): 23 s on 16 vCPUs (AMD EPYC)."]}}